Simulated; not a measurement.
{"formula": "Na2MgZnF6", "space_group": "P2_1/c", "property": "band gap", "method": {"name": "HSE06, without phonons or spin–orbit coupling, but for the values that name the coupling", "program": "dft"}, "structure": {"cell": {"a": 5.342, "b": 5.535, "c": 9.342, "beta": 124.8}, "sites": [["Na", "4e", 0.2663, 0.0571, 0.7501], ["Mg", "2a", 0, 0, 0], ["Zn", "2d", 0.5, 0, 0.5], ["F", "4e", 0.1443, 0.0355, 0.2469], ["F", "4e", 0.2492, 0.7049, 0.0543], ["F", "4e", 0.3516, 0.1988, 0.053]], "relaxed_in": "r²SCAN", "starting_structure": "a calculated one from the Alexandria database"}, "values": {"band_gap_eV": 7.95, "gap_type": "direct", "valence_top_at": "Γ", "conduction_bottom_at": "Γ", "least_direct_gap_eV": 7.95, "band_gap_with_spin_orbit_eV": 7.95}, "ground_state": {"method": "r²SCAN", "program": "dft", "energy_above_hull_meV_per_atom": 2, "band_gap_eV": 6.21, "magnetic_order": "none"}, "notes_on_the_results": {"notes": ["Spin–orbit coupling doesn't change the gap in r²SCAN on this structure, and so is taken not to change HSE06's."], "on_the_method": {"known_error": "In our tests on 19 halides to which it gave over 6 eV, HSE06 was 2 eV narrower than the measured gap on average."}}, "run_times": {"this_property": ["HSE06 single point with band energies (20 atoms, 24 k-points, bands at 4 k-points): 13 s on 16 vCPUs (AMD EPYC).", "r²SCAN+SOC single point with band energies (20 atoms, 36 k-points, with a search for the band edges over many further k-points): 23 s on 16 vCPUs (Intel Xeon).", "Together these used 9.6 vCPU-minutes.", "Of these, the runs added for a study of the band edges with spin–orbit coupling (methods run: r²SCAN+SOC) used 6.1 vCPU-minutes.", "A calculation may also rest on runs that weren't added for it."]}}